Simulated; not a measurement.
{"formula": "GaSe0.896S0.104", "space_group": "P6_3/mmc", "property": "random alloy", "of": {"alloy": "GaSe1-xSx", "x": 0.104}, "method": {"name": "r²SCAN+rVV10 on a special quasirandom cell of 96 atoms, at 0 K and without the entropy of mixing; the gap is HSE06's without spin–orbit coupling, self-consistent on one k-point, plus what a dense mesh adds in the end members, and with degenerate band edges averaged", "program": "The DFT code, and icet 4.0 for the arrangement", "known_error": "In our tests on 150 semiconductors to which it gave 1 to 4 eV, HSE06 missed the measured gap by 0.3 eV on average, and was up to about 1 eV too narrow in ionic ones; in 15 alloys, mostly of tetrahedral semiconductors, its bowing was 0.2 eV off on average."}, "notes": ["The gap with spin–orbit coupling is HSE06's, less the 0.02 eV that the coupling takes from the end members' gaps in r²SCAN+rVV10, in proportion.", "The distances are means over each shared site's 3 nearest atoms."], "caution": "Some of these results are doubtful; see the notes after them.", "values": {"band_gap_eV": 1.96, "band_gap_with_spin_orbit_eV": 1.94, "gap_type": null, "valence_top_at": "Γ", "conduction_bottom_at": "Γ", "gaps_to_the_conduction_edge_at_other_points_eV": {"M": 1.99, "K": 2.18}, "bowing_at_this_x_eV": 0.14, "end_members_gaps_in_this_structure_eV": {"GaSe": 1.88, "GaS": 2.33}, "mixing_energy_meV_per_atom": 1.8, "interaction_parameter_eV_per_shared_site": 0.039, "formation_energy_eV_per_atom": -0.685, "density_g_per_cm3": 4.91, "volume_Å3_per_atom": 24.3, "volume_above_vegards_law_percent": 0.2, "mean_nearest_neighbour_distances_Å": {"Ga–Se": 2.45, "Ga–S": 2.35}}, "structure": {"cell": {"a": 3.735, "c": 16.093}, "sites": [["Ga", "4f", "1/3", "2/3", 0.1744], [{"Se": 0.896, "S": 0.104}, "4f", "1/3", "2/3", 0.603]], "relaxed_in": "r²SCAN+rVV10", "starting_structure": "one between the relaxed GaSe and GaS, both begun in the structure of GaSe, which is a measured one from the Crystallography Open Database"}, "ground_state": {"method": "r²SCAN+rVV10", "program": "dft", "energy_above_hull_meV_per_atom": 2}, "notes_on_the_results": {"notes": ["The direct and indirect gaps are too close to tell which is the smaller.", "The bowing is of the gap at Γ, which is 1.88 eV in GaSe and 2.76 in GaS.", "The structure is the supercell's average, in GaSe's symmetry, and the atoms lie up to 0.14 Å from its sites. A learned potential took the relaxation's first steps, and DFT finished it.", "The formation energy is relative to α-Ga, orthorhombic S₈ and trigonal Se."]}, "run_times": {"this_property": ["r²SCAN+rVV10 single point (8 atoms, 72 k-points, spin-polarised): 16 s on 4 vCPUs (Intel Xeon Platinum 8259CL).", "r²SCAN+rVV10 relaxation, 2 runs (8 atoms): 11 s (72 k-points, 7 steps) and 13 s (300 k-points, 5 steps) on 4 vCPUs.", "r²SCAN+rVV10 single point with band energies, 2 runs (8 atoms, 72 k-points): 7 s (bands at 8 k-points) and 14 s (bands at 56 k-points) on 4 vCPUs (Intel Xeon).", "The learned potential PET-MAD, first guess at the structure, which DFT may not use (8 atoms): 9 s on 4 vCPUs (AMD EPYC).", "r²SCAN+rVV10 single point, 3 runs (8 atoms): from 9 s (98 k-points, spin-polarised) to 15 s (96 k-points) on 4 vCPUs (AMD EPYC), summing to 34 s.", "r²SCAN+rVV10 relaxation (8 atoms, 98 k-points, 7 steps): 11 s on 4 vCPUs (AMD EPYC).", "r²SCAN+rVV10 relaxation, 2 runs: 6 s (8 atoms, 363 k-points, 5 steps) and 4.0 min (96 atoms, 2×2×2 k-mesh, 8 steps) on 16 vCPUs (AMD EPYC).", "r²SCAN+rVV10 single point with band energies, 4 runs (8 atoms): from 4 s (98 k-points, bands at 8 k-points) to 9 s (98 k-points, bands at 53 k-points) on 4 vCPUs (AMD EPYC), summing to 25 s.", "r²SCAN+rVV10 single point with band energies (96 atoms, 1 k-point, bands at 4 k-points): 63 s on 16 vCPUs (AMD EPYC).", "The learned potential PET-MAD, relaxations of the shaken end members, with the choice of their supercell (96 atoms): 52 s on 4 vCPUs (AMD EPYC).", "HSE06 single point with band energies, 4 runs (8 atoms, bands at 3 k-points): from 17 s to 31 s (both of those: 98 k-points) on 16 vCPUs (AMD EPYC), summing to 90 s.", "icet and the learned potential PET-MAD, search for a special quasirandom structure, and its relaxation to start DFT from (96 atoms): 41 s on 4 vCPUs (AMD EPYC).", "r²SCAN+rVV10+SOC single point with band energies, 2 runs (8 atoms, 12 k-points, bands at 3 k-points): 5 to 8 s each on 4 vCPUs (AMD EPYC).", "HSE06 single point with unfolded bands (96 atoms, 1 k-point, bands at 3 k-points): 36 min on 32 vCPUs (AMD EPYC).", "Together these used 21 vCPU-hours.", "Its runs, timed or not, include those on its pure end members."]}}